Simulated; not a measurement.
{"formula": "SrPd3Sn2", "space_group": "P6/mmm", "property": "Bader charges", "method": {"name": "r²SCAN, with Bader's analysis of the density", "program": "our DFT code", "known_error": "In our tests on over 100 crystals, our DFT code's and VASP's mean charges of an element differed by 0.01 e in the median, and by about 0.3 e at most, in perchlorates, where our DFT code's match a calculation with all the electrons."}, "notes": ["A Bader charge is not an oxidation state: in a salt it's usually smaller, and in an alloy it also counts how the atoms share the space.", "Our own script averages the atoms' charges, and gives any maximum of the density on a bond between two like atoms of a non-metal or metalloid to those atoms.", "Electrons between the atoms, as in an electride, count as an atom's unless the density has a maximum there.", "The values leave out spin–orbit coupling."], "structure": {"cell": {"a": 5.984, "c": 4.169}, "sites": [["Sr", "1a", 0, 0, 0], ["Pd", "3g", 0.5, 0, 0.5], ["Sn", "2c", "1/3", "2/3", 0]], "relaxed_in": "r²SCAN", "starting_structure": "a calculated one from the Alexandria database"}, "values": {"mean_charges_e": {"Sr": 1.44, "Pd": -0.67, "Sn": 0.28}, "mean_basin_volumes_Å3": {"Sr": 20.0, "Pd": 22.6, "Sn": 20.8}}, "ground_state": {"method": "r²SCAN", "program": "our DFT code", "energy_above_hull_meV_per_atom": 41, "magnetic_order": "none"}, "run_times": {"this_property": ["Our DFT code, r²SCAN single point with Bader charges (6 atoms, 768 k-points): 21 s on 4 vCPUs (AMD EPYC)."]}}